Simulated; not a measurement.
{"formula": "SmAsO4", "space_group": "I4_1/amd", "property": "dielectric response", "method": {"name": "r²SCAN perturbation theory, at 0 K", "program": "our DFT code", "known_error": "In our tests against measurements, in r²SCAN, electronic permittivities of main-group and closed-shell compounds were typically 4% too high (65 crystals), and static ones under 20 were 4% off (85, mostly measured at room temperature); in oxides with 4f in the core, three electronic ones were within 7% and four static ones under 30 were 1 to 22% off."}, "notes": ["The indices and the reflectance, at normal incidence, hold well below the gap and above the vibrations, and the polarisability is by Clausius and Mossotti's relation. A single permittivity is a mean over directions, and the single index and the reflectance follow from the mean electronic permittivity. The principal indices are listed lowest first, and the birefringence is their spread.", "Tensors have x along a and y in the plane of a and b, and a Born tensor is that of the atom at its site's listed position, with a row for each direction of the field.", "The listed frequencies are harmonic, at Γ and transverse, with each degenerate set given once. Stability away from Γ wasn't calculated.", "The remaining notes are on the crystal's structure and ground state.", "Sm is calculated as trivalent, with its 4f electrons held in the core, so their moment and levels are left out. Its PAW file is pslibrary's, regenerated with an added f projector that was set by agreement with VASP.", "Sm's empty 4f level may really lie below the conduction band, and narrow the gap.", "The gap in r²SCAN is usually too narrow, unless a real 4f level lies inside it."], "structure": {"origin_choice": 2, "cell": {"a": 7.204, "c": 6.389}, "sites": [["Sm", "4a", 0, 0.75, 0.125], ["As", "4b", 0, 0.25, 0.375], ["O", "16h", 0, 0.0706, 0.2048]], "relaxed_in": "r²SCAN", "starting_structure": "a calculated one from the Materials Project"}, "values": {"static_permittivity": 9.08, "electronic_permittivity": 3.36, "ionic_permittivity": 5.73, "refractive_index": 1.83, "principal_refractive_indices": [1.794, 1.794, 1.906], "birefringence": 0.112, "reflectance_below_the_gap": 0.086, "electronic_polarisability_Å3_per_formula_unit": 8.7, "static_permittivity_tensor": [[8.72, 0, 0], [0, 8.72, 0], [0, 0, 9.8]], "electronic_permittivity_tensor": [[3.22, 0, 0], [0, 3.22, 0], [0, 0, 3.63]], "born_charges_e": [{"site": "Sm", "mean": 4.11, "tensor": [[4.02, 0, 0], [0, 4.02, 0], [0, 0, 4.28]]}, {"site": "As", "mean": 3.65, "tensor": [[3.33, 0, 0], [0, 3.33, 0], [0, 0, 4.29]]}, {"site": "O", "mean": -1.94, "tensor": [[-1.06, 0, 0], [0, -2.62, -0.52], [0, -0.44, -2.14]]}], "infrared_active_frequencies_cm-1": [176, 239, 292, 337, 438, 786, 841], "permittivity_that_each_adds": [2.25, 1.44, 0.03, 0.84, 0.4, 0.55, 0.21], "other_optical_frequencies_cm-1": [89, 108, 134, 160, 188, 230, 234, 240, 330, 398, 422, 479, 484, 811, 860, 866, 877], "highest_polar_longitudinal_frequency_cm-1": 926}, "measured": ["The measured highest Raman-active phonon that isn't an LO mode is 879 cm⁻¹, the highest Raman-active mode, at room temperature, by Raman scattering, on a single crystal (Barros de Oliveira, thesis, 2012).", "A measured frequency includes anharmonicity, which a harmonic one leaves out, and a mode that the measurement doesn't see can lie higher."], "ground_state": {"method": "r²SCAN", "program": "our DFT code", "energy_above_hull_meV_per_atom": 0, "magnetic_order_without_4f_moments": "none"}, "notes_on_the_results": {"notes": ["Of the 5.73 that the ions add to the mean permittivity, 2.25 comes from the vibration at 176 cm⁻¹ (kinetic energy 45% Sm, 30% O and 25% As), 1.44 from that at 239 cm⁻¹ (46% Sm, 36% O and 17% As) and 0.84 from that at 337 cm⁻¹ (79% O and 21% As). The polar vibrations' mean frequency, weighted by what each adds and taken over inverse squares, is 230 cm⁻¹.", "The lowest optical vibration's kinetic energy is 100% O, and the highest one's 100% O.", "The structure's symmetry forbids piezoelectricity."]}, "run_times": {"this_property": ["Our DFT code, r²SCAN DFPT Γ-point phonons, permittivity and Born charges with their ground state (12 atoms, 4×4×4 k-mesh): 97 s on 16 vCPUs (AMD EPYC)."]}}